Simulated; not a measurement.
{"formula": "AgNp4O12", "space_group": "P-1", "property": "refractive index and optical absorption", "method": {"name": "r²SCAN by independent particles, moved to HSE06's gap, without excitons, local fields, phonons or spin–orbit coupling", "program": "dft", "known_error": "In our test on PbTe, whose gap spin–orbit coupling nearly closes, this method falsely made it a solar cell of 28% efficiency."}, "notes": ["Spin–orbit coupling, which is left out, splits a partly filled f shell, and may change the gap and this spectrum markedly.", "The onsets share the error of HSE06's gap. We have no test on such magnets, and in our tests on four magnetic dioxides of actinides HSE06 missed the measured gap by 0.3 eV on average.", "Coordinates of k are in the reciprocal axes of the conventional cell.", "The remaining notes are on the crystal's structure and ground state.", "A partly filled 5f shell has several states in r²SCAN, and a calculation can end in one that is up to 0.1 eV per atom above the lowest, with another gap and another ranking of the magnetic orders. An order of the 5f electrons can distort a crystal far more here than it really does: in our tests it strained a cubic one by 3.5%.", "The ground state's moments on neptunium are the spins alone, without the orbital moments that spin–orbit coupling brings. The real moments on neptunium, and their order, may be quite different, or they may vanish.", "r²SCAN puts the filled 5f levels of neptunium too high and the empty ones too low, so the real gap may be much wider than r²SCAN's, as it was by 1.5 to 2 eV in our tests of three dioxides.", "With spin–orbit coupling a gap in r²SCAN is usually too narrow, so it needn't be nearer the real one than the gap without.", "r²SCAN can choose the wrong magnetic order, or give one to a crystal that really has none."], "caution": "Some of these results are doubtful; see the notes after them.", "structure": {"cell": {"a": 7.061, "b": 7.102, "c": 7.108, "alpha": 109.11, "beta": 109.24, "gamma": 108.52}, "sites": [["Ag", "1a", 0, 0, 0], ["Np", "1b", 0, 0, 0.5], ["Np", "1c", 0, 0.5, 0], ["Np", "1d", 0.5, 0, 0], ["Np", "1h", 0.5, 0.5, 0.5], ["O", "2i", 0.0304, 0.727, 0.2733], ["O", "2i", 0.1854, 0.4076, 0.1844], ["O", "2i", 0.202, 0.9924, 0.7998], ["O", "2i", 0.2629, 0.2147, 0.5341], ["O", "2i", 0.3238, 0.7784, 0.0478], ["O", "2i", 0.4596, 0.7231, 0.6905]], "relaxed_in": "r²SCAN", "starting_structure": "a calculated one from the Alexandria database"}, "values": {"refractive_index_at_long_wavelengths": 2.17, "electronic_permittivity": 4.71, "refractive_index_at_589_nm": 2.28, "refractive_index_at_589_nm_by_polarisation": {"at 55° from a": 2.2, "at 30° from c": 2.28, "at 36° from b": 2.36}, "birefringence_at_long_wavelengths": 0.112, "birefringence_at_589_nm": 0.16, "abbe_number": null, "onset_of_direct_absorption_at_1_per_μm_eV": 2.64, "onset_above_band_gap_eV": 0.16, "onset_of_direct_absorption_at_10_per_μm_eV": 3.16, "direct_absorption_at_589_nm_per_μm": 0, "efficiency_of_an_ideal_solar_cell_0.5_μm_thick_by_direct_absorption_percent": 8.2}, "ground_state": {"method": "r²SCAN", "program": "dft", "energy_above_hull_meV_per_atom": 6, "magnetic_order": "ferrimagnetic"}, "notes_on_the_results": {"notes": ["Spin–orbit coupling takes much of r²SCAN's gap, so this spectrum, which lacks it, may be far from the real one.", "Every transition is moved up by 1.63 eV, which makes the least direct gap 2.55 eV, as in HSE06. The band gap in HSE06 is 2.48 eV, and without phonons nothing is absorbed between the two.", "The transition across r²SCAN's least direct gap, at a point near k = (0.3, 0.31, −0.31), is forbidden or nearly so: its Kane energy 2|p|²/m is under 0.01 eV. No transition at that point up to 3.0 eV higher has a mean Kane energy of 1 eV.", "Some polarisation reaches 1 per μm at 2.62 eV, and at 3.08 eV all of them do, a spread of 0.46 eV. The first polarisation lies at 34° from a and the last at 36° from b, 46° apart. In between, the strongest absorption falls back to 1.0 per μm, at 2.93 eV.", "Up to 10 eV, the mean ε₂, smoothed by 0.1 eV, has 5 peaks, of which the lowest in energy and the most prominent are 1.9 at 3.2 eV, 4.0 at 5.0 eV, 3.8 at 6.0 eV and 4.6 at 8.3 eV.", "The mean index rises by 0.1359 from 656 to 486 nm, for an Abbe number of 9.4, which doesn't count, since the crystal absorbs at or near those wavelengths.", "Sunlight (AM1.5G) offers 6.5 mA/cm² above the band gap of 2.48 eV, of which a film 500 nm thick on a mirror, with no reflection at its front, absorbs 4.1 by direct transitions. With only the radiative loss of a perfect absorber with that gap, a film's efficiency would be 8.2%. That is as uncertain as the absorption near the edge.", "The shift exceeds the gap that it corrects, so the strength of the absorption near the edge is uncertain. Where that absorption is strong, the index is uncertain too, even at long wavelengths. In a magnet one shift for all transitions is crude, and those within an ion's own shell, which colour many such crystals, are missing. With Np, spin–orbit coupling could lower the edge by anything from almost nothing to about 1.2 eV, and no value from this spectrum is corrected for that. If p, d or f levels of Np form a band edge, spin–orbit coupling mixes them, which can brighten a weak or forbidden transition, though not one that parity forbids, and can shrink the spread between polarisations. r²SCAN misplaces the f levels of Np, so the transitions from or to them are unreliable.", "The remaining notes are on the crystal's structure and ground state.", "The crystal's relaxation began in space group I4/mmm with 17 atoms in the primitive cell, and didn't keep that symmetry.", "Against the structure on which the magnetic orders were first compared, the lowest one's relaxation strains the crystal by up to 2.9% and shifts atoms by up to 0.24 Å."]}, "run_times": {"this_property": ["HSE06 single point with band energies, 2 runs (17 atoms, 3×3×3 k-mesh, bands at 9 k-points, spin-polarised): 26 to 33 min each on 16 vCPUs (Intel Xeon).", "PBEsol+U single point, 3 runs (17 atoms, 2×2×2 k-mesh, spin-polarised): 32 s to 3.3 min each on 4 vCPUs (Intel Xeon), summing to 5.5 min.", "PBEsol+U search for the lowest filling of the orbitals (17 atoms, 2×2×2 k-mesh, spin-polarised, light settings): 2.7 min on 4 vCPUs (Intel Xeon).", "r²SCAN single point with independent-particle optics, 2 runs (17 atoms, 180 k-points, spin-polarised): 3.4 min (1 k-point for the optics, 71 empty bands) and 18 min (106 empty bands, k·p interpolation between the k-points) on 16 vCPUs (Intel Xeon).", "Together these used 22 vCPU-hours."]}}